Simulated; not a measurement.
{"formula": "Rb2K3AuP2", "space_group": "P6_3/mmc", "property": "Bader charges", "method": {"name": "r²SCAN+rVV10, with Bader's analysis of the density", "program": "our DFT code", "known_error": "In our tests on over 100 crystals, our DFT code's and VASP's mean charges of an element differed by 0.01 e in the median, and by about 0.3 e at most, in perchlorates, where our DFT code's match a calculation with all the electrons."}, "notes": ["A Bader charge is not an oxidation state: in a salt it's usually smaller, and in an alloy it also counts how the atoms share the space.", "Our own script averages the atoms' charges, and gives any maximum of the density on a bond between two like atoms of a non-metal or metalloid to those atoms.", "The values leave out spin–orbit coupling."], "caution": "The crystal's structure or ground state is in some doubt; see the notes after the results.", "structure": {"cell": {"a": 5.641, "c": 19.266}, "sites": [["Rb", "4f", "1/3", "2/3", 0.0492], ["K", "2c", "1/3", "2/3", 0.25], ["K", "4e", 0, 0, 0.1512], ["Au", "2d", "1/3", "2/3", 0.75], ["P", "4f", "1/3", "2/3", 0.6263]], "relaxed_in": "r²SCAN+rVV10", "starting_structure": "a calculated one, made by putting other elements into a structure from the Materials Project or the Crystallography Open Database and relaxing it with the learned potential PET-OMat"}, "values": {"mean_charges_e": {"Rb": 0.69, "K": 0.74, "Au": -0.76, "P": -1.42}, "mean_basin_volumes_Å3": {"Rb": 32.5, "K": 24.0, "Au": 36.0, "P": 45.4}}, "ground_state": {"method": "r²SCAN+rVV10", "program": "our DFT code", "energy_above_hull_meV_per_atom": 0, "magnetic_order": "none"}, "notes_on_the_results": {"notes": ["The remaining notes are on the crystal's structure and ground state.", "At its size, the gap in r²SCAN+rVV10 is typically 20 to 40% too narrow, by our tests, and can be under half the real one."]}, "run_times": {"this_property": ["Our DFT code, r²SCAN+rVV10 single point with Bader charges (16 atoms, 98 k-points): 49 s on 4 vCPUs (Intel Xeon)."]}}